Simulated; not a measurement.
{"material": "amorphous SiO₂/largely crystalline HfO₂ with an oxide layer of 75% Sc and 25% Gd", "family": "dipole layers between amorphous silica and largely crystalline hafnia", "design": {"dopant": "Sc", "codopant": "Gd", "share": 25}, "added_cations_1e14_per_cm2": {"Gd": 1.81, "Sc": 5.44}, "method": "Learned potentials made this structure. NEP89 quenched the two films, and PET-MAD relaxed them, and then, with every mass set to 25 u, melted the middle of the stack at 5000 K, held it at 3200 K for 4.5 ps, cooled it to 1400 K in 9 ps and then to 100 K, and relaxed it. r²SCAN in VASP at 420 eV (PAW, Γ point, dipole correction) then relaxed it for up to 12 steps, towards 0.12 eV/Å. Atoms tagged 0 stayed where the potentials put them, and those tagged 2 moved as one body. A threshold shift is the vacuum step of a blank, which is the same stack with a layer of HfO₂, less this stack's. The learned potential is poor for open 4f shells, so it melted Y in place of Gd, and only the DFT relaxation tells the two apart. There Gd is trivalent, with its 4f electrons held in the core, so their levels are left out of the gap. Our DFT code has no PAW file of Eu, Gd or Yb with 4f in the core, so VASP calculated these cells. The undoped ones are our DFT code's.", "check_against_measurements": "This method missed its check: for six elements, differences between mean shifts were 0.32 V off, where 0.25 was allowed and predicting no change gives 0.44. That supports a large change's direction, and not its size. The other quantities are unchecked. Measured with Gd alone, in other stacks: about −0.35 V from a cap of unknown dose, though +0.11 V without the gate's silicon overlayer (Caraveo-Frescas et al., Applied Physics Letters, 2012). Measured with Sc alone, in other stacks: −0.05 V for a whole film of its oxide, with fixed charge taken out (Adachi et al., ECS Transactions 11(4), 157, 2007).", "limits": "There is no silicon channel, gate metal or fixed charge, and the layer was put at the interface by hand. The potentials have no explicit long-range electrostatics. PET-MAD's energies favour large dipoles more than r²SCAN's do, so it probably exaggerates differences between layers. The slab's free faces can set its gap. The melt's height is fixed by an assumed volume for each oxide, which the added thickness mostly repeats.", "note": "This is one small glass. Its step scatters from glass to glass by 0.6 to 1.2 V, depending on the layer, so only the mean of many is a prediction. A state's shares are of its weight inside VASP's PAW spheres, and another division would give other shares.", "zero_of_the_shifts": "The blank only adds HfO₂ to HfO₂, which should shift nothing, yet its vacuum step lies 0.26 ± 0.05 V from that of the stack with no layer, for an unknown cause. So the zero of these shifts is unsure by about that much, and those from the blank were mostly more negative than the measured ones.", "threshold_shift_of_all_cells_V": {"mean": -0.302, "standard_error": 0.073, "cells": 128, "mean_from_the_stack_with_no_layer": -0.037}, "r2SCAN": {"vacuum_step_hafnia_less_silica_eV": -0.044, "slab_gap_eV": 4.011, "highest_filled_state_shares": {"O": 0.95, "Si": 0.0, "Hf": 0.05, "Sc": 0.0, "Gd": 0.0}, "lowest_empty_state_shares": {"O": 0.17, "Si": 0.04, "Hf": 0.07, "Sc": 0.48, "Gd": 0.24}, "threshold_shift_V": -0.872, "largest_force_left_eV_per_angstrom": 0.095, "dopants": {"Gd": {"effective_coordination_number": 4.44, "oxygen_bond_angstrom": 2.246, "share_of_its_oxygens_on_Si": 0.82, "share_of_its_oxygens_on_Hf": 0.27}, "Sc": {"effective_coordination_number": 5.13, "oxygen_bond_angstrom": 2.093, "share_of_its_oxygens_on_Si": 0.27, "share_of_its_oxygens_on_Hf": 0.77}}, "Si_O_Si_bridges": 40, "oxygens_on_one_Si": 16, "O_O_bonds": 0}, "structure_from_the_learned_potentials": {"cell_angstrom": [10.5, 10.5, 29.0], "elements": "O O O O O O O O O O Si O O Si O Si O Si Si Si O O Si O Si Si O O O O O O O O O Si Si Si Si O O O O Si Si Si Si O O O O O O Si O Si Si Si O Si Si O O O Si O O O O O O O O O Hf O O Hf O O O O Hf Hf O Hf Hf O O O O O O O Hf Hf Hf O O O Hf O O O O Hf O O O O O Hf Hf O O O O Hf O O O Hf Hf O O Hf Hf O O O Hf O Hf O O Hf Hf O Hf O Hf O O O Sc Sc O Sc Sc O O Sc Sc Gd Gd O O O O O O O O O", "tags": "11111101011001100110110011000111111010000000110010101101010001010100000021221212222211112112111112211221111222121222221121212211222221111121221111111111111111111111", "positions_angstrom": [[2.066, 4.595, 11.108], [2.169, 7.176, 11.28], [8.587, 9.784, 10.23], [0.558, 10.487, 10.743], [9.828, 5.211, 11.107], [0.757, 1.834, 19.395], [4.453, 9.65, 6.818], [0.599, 0.257, 13.445], [8.537, 1.467, 6.37], [8.258, 7.169, 10.405], [3.051, 5.849, 11.564], [7.376, 3.233, 5.057], [0.946, 4.693, 7.058], [6.202, 5.835, 17.127], [5.381, 0.384, 10.693], [6.876, 3.673, 8.98], [5.668, 2.308, 6.582], [4.189, 1.171, 11.55], [2.042, 3.078, 10.545], [7.638, 4.477, 6.098], [7.5, 4.671, 10.062], [7.0, 2.107, 9.453], [7.037, 1.801, 5.842], [3.736, 7.984, 8.877], [1.26, 0.658, 12.04], [10.023, 10.168, 9.579], [4.227, 7.091, 6.47], [0.634, 2.072, 6.65], [2.06, 8.692, 6.952], [9.82, 3.21, 15.11], [3.371, 5.835, 13.147], [4.263, 5.802, 10.488], [7.392, 8.944, 12.379], [1.051, 2.308, 11.663], [8.464, 0.957, 14.458], [10.15, 5.696, 7.082], [7.266, 6.146, 14.398], [1.544, 3.213, 7.388], [5.978, 0.838, 9.229], [6.539, 0.26, 5.465], [0.088, 8.867, 8.784], [5.784, 6.479, 8.447], [7.687, 3.846, 7.596], [4.573, 2.698, 7.707], [5.894, 8.215, 12.5], [4.852, 7.077, 9.684], [0.469, 8.68, 7.202], [9.09, 5.178, 5.957], [8.124, 5.097, 13.541], [5.279, 3.87, 8.622], [3.226, 9.98, 15.487], [10.352, 9.984, 6.426], [3.521, 2.454, 10.753], [8.456, 8.535, 11.227], [9.738, 0.863, 8.557], [8.954, 1.912, 15.643], [5.798, 6.813, 6.84], [8.761, 5.676, 9.996], [4.536, 1.378, 8.663], [9.944, 0.983, 6.956], [3.575, 8.362, 7.288], [5.536, 7.93, 10.912], [6.461, 5.6, 6.011], [2.842, 0.29, 11.923], [6.073, 9.755, 6.681], [6.224, 6.895, 13.375], [9.519, 5.755, 8.575], [6.605, 8.215, 6.529], [3.15, 3.108, 7.047], [6.627, 10.364, 8.097], [1.504, 2.949, 8.975], [10.481, 7.232, 6.685], [4.648, 1.268, 22.126], [4.628, 10.307, 18.171], [1.145, 7.989, 23.516], [1.143, 9.243, 21.933], [10.122, 1.209, 16.612], [6.394, 5.405, 22.415], [5.915, 10.043, 15.979], [1.148, 6.518, 22.128], [6.394, 4.03, 23.886], [8.141, 9.245, 21.933], [9.895, 5.406, 22.416], [4.647, 2.738, 23.517], [0.58, 5.836, 13.534], [1.144, 3.771, 19.792], [4.756, 0.336, 14.525], [10.469, 8.905, 15.788], [8.145, 6.521, 22.125], [9.988, 5.054, 20.331], [5.071, 1.964, 15.79], [1.148, 3.992, 21.936], [9.817, 10.268, 20.109], [6.409, 7.959, 19.791], [2.208, 5.992, 14.8], [1.096, 9.248, 19.724], [4.522, 4.062, 19.758], [2.897, 1.59, 23.943], [2.894, 4.031, 23.894], [7.936, 2.552, 19.478], [9.368, 1.544, 18.586], [9.89, 1.591, 23.943], [2.897, 6.842, 23.944], [6.343, 10.484, 20.336], [4.806, 2.448, 18.367], [8.208, 4.468, 19.559], [5.902, 7.417, 16.965], [6.394, 9.282, 23.891], [8.145, 1.273, 22.117], [4.645, 6.52, 22.124], [2.989, 5.366, 20.202], [9.892, 0.155, 22.416], [4.854, 9.146, 19.912], [6.394, 6.839, 23.942], [9.895, 6.841, 23.942], [4.651, 9.244, 21.931], [4.642, 3.993, 21.935], [2.894, 0.156, 22.416], [3.06, 7.148, 16.217], [2.982, 2.75, 20.136], [1.144, 1.268, 22.133], [4.389, 8.656, 16.807], [4.646, 7.989, 23.515], [2.316, 1.942, 16.862], [2.895, 9.282, 23.884], [8.145, 2.739, 23.512], [6.158, 1.096, 17.387], [6.322, 4.909, 20.278], [8.145, 3.997, 21.93], [6.4, 1.588, 23.94], [8.144, 7.99, 23.517], [9.893, 4.033, 23.887], [6.397, 0.153, 22.415], [2.878, 10.208, 20.293], [2.463, 4.189, 15.383], [9.631, 7.342, 16.692], [7.95, 9.19, 19.685], [2.106, 4.362, 18.066], [1.145, 2.741, 23.52], [4.866, 5.032, 17.755], [2.896, 5.403, 22.42], [9.89, 9.282, 23.888], [9.97, 3.615, 18.228], [1.106, 7.439, 19.057], [0.731, 3.78, 16.652], [3.844, 3.283, 16.625], [0.518, 5.898, 16.35], [0.406, 6.788, 11.826], [1.392, 0.133, 16.166], [4.976, 9.22, 13.307], [7.808, 2.221, 16.744], [2.86, 1.238, 18.805], [2.554, 6.407, 18.294], [9.846, 4.071, 13.103], [9.263, 9.521, 14.071], [9.786, 8.394, 12.156], [3.794, 7.947, 18.638], [7.613, 5.498, 17.877], [8.307, 7.278, 15.103], [6.402, 5.369, 15.551], [4.82, 1.595, 12.955], [7.83, 0.097, 18.215], [1.607, 10.105, 18.01], [9.029, 8.063, 18.396]]}, "structure_after_r2SCAN": {"cell_angstrom": [10.5, 10.5, 29.0], "elements": "O O O O O O O O O O Si O O Si O Si O Si Si Si O O Si O Si Si O O O O O O O O O Si Si Si Si O O O O Si Si Si Si O O O O O O Si O Si Si Si O Si Si O O O Si O O O O O O O O O Hf O O Hf O O O O Hf Hf O Hf Hf O O O O O O O Hf Hf Hf O O O Hf O O O O Hf O O O O O Hf Hf O O O O Hf O O O Hf Hf O O Hf Hf O O O Hf O Hf O O Hf Hf O Hf O Hf O O O Sc Sc O Sc Sc O O Sc Sc Gd Gd O O O O O O O O O", "tags": "11111101011001100110110011000111111010000000110010101101010001010100000021221212222211112112111112211221111222121222221121212211222221111121221111111111111111111111", "positions_angstrom": [[2.037, 4.5, 11.118], [2.166, 7.1, 11.218], [8.538, 9.758, 10.201], [0.469, 10.442, 10.787], [9.89, 5.198, 11.035], [0.89, 1.503, 19.124], [4.453, 9.65, 6.818], [0.724, 0.109, 13.501], [8.537, 1.467, 6.37], [8.268, 7.154, 10.4], [3.038, 5.762, 11.488], [7.376, 3.233, 5.057], [0.946, 4.693, 7.058], [6.335, 5.523, 16.922], [5.387, 0.315, 10.656], [6.876, 3.673, 8.98], [5.668, 2.308, 6.582], [4.175, 1.07, 11.51], [2.048, 2.997, 10.543], [7.638, 4.477, 6.098], [7.506, 4.668, 10.055], [6.994, 2.106, 9.456], [7.037, 1.801, 5.842], [3.736, 7.984, 8.877], [1.27, 0.544, 12.054], [9.984, 10.152, 9.58], [4.227, 7.091, 6.47], [0.634, 2.072, 6.65], [2.06, 8.692, 6.952], [9.889, 3.036, 14.956], [3.462, 5.736, 13.032], [4.188, 5.708, 10.352], [7.348, 8.865, 12.366], [1.068, 2.203, 11.664], [8.475, 0.878, 14.163], [10.15, 5.696, 7.082], [7.37, 5.891, 14.243], [1.544, 3.213, 7.388], [5.978, 0.838, 9.229], [6.539, 0.26, 5.465], [0.088, 8.867, 8.784], [5.784, 6.479, 8.447], [7.687, 3.846, 7.596], [4.573, 2.698, 7.707], [5.904, 8.031, 12.461], [4.815, 7.019, 9.656], [0.469, 8.68, 7.202], [9.09, 5.178, 5.957], [8.209, 4.908, 13.304], [5.279, 3.87, 8.622], [3.365, 9.713, 15.355], [10.352, 9.984, 6.426], [3.524, 2.381, 10.748], [8.434, 8.522, 11.223], [9.738, 0.863, 8.557], [9.001, 1.733, 15.413], [5.798, 6.813, 6.84], [8.77, 5.668, 9.994], [4.536, 1.378, 8.663], [9.944, 0.983, 6.956], [3.575, 8.362, 7.288], [5.549, 7.786, 10.881], [6.461, 5.6, 6.011], [2.83, 0.168, 11.799], [6.073, 9.755, 6.681], [6.313, 6.723, 13.306], [9.519, 5.755, 8.575], [6.605, 8.215, 6.529], [3.15, 3.108, 7.047], [6.627, 10.364, 8.097], [1.504, 2.949, 8.975], [10.481, 7.232, 6.685], [4.76, 0.9, 21.836], [4.75, 9.992, 17.918], [1.257, 7.621, 23.226], [1.255, 8.875, 21.642], [10.158, 0.882, 16.282], [6.506, 5.037, 22.125], [6.098, 9.762, 15.76], [1.26, 6.15, 21.838], [6.506, 3.662, 23.595], [8.253, 8.877, 21.643], [10.007, 5.038, 22.125], [4.759, 2.37, 23.227], [0.648, 5.716, 13.44], [1.273, 3.429, 19.54], [4.86, 0.113, 14.42], [10.604, 8.552, 15.635], [8.256, 6.152, 21.835], [10.106, 4.699, 20.049], [5.227, 1.679, 15.675], [1.26, 3.624, 21.646], [9.929, 9.948, 19.846], [6.522, 7.645, 19.508], [2.295, 5.733, 14.669], [1.193, 8.916, 19.445], [4.632, 3.715, 19.524], [3.009, 1.222, 23.653], [3.006, 3.663, 23.604], [8.092, 2.153, 19.232], [9.512, 1.177, 18.316], [10.002, 1.223, 23.653], [3.009, 6.473, 23.653], [6.457, 10.161, 20.036], [4.94, 2.136, 18.18], [8.335, 4.074, 19.314], [6.035, 7.104, 16.726], [6.506, 8.913, 23.601], [8.257, 0.905, 21.827], [4.757, 6.152, 21.834], [3.089, 5.017, 19.946], [10.004, -0.213, 22.126], [4.967, 8.821, 19.643], [6.506, 6.471, 23.652], [10.007, 6.473, 23.651], [4.763, 8.876, 21.64], [4.754, 3.625, 21.644], [3.006, -0.213, 22.125], [3.21, 6.865, 16.005], [3.08, 2.41, 19.895], [1.256, 0.9, 21.842], [4.534, 8.346, 16.576], [4.758, 7.621, 23.225], [2.392, 1.656, 16.576], [3.007, 8.914, 23.594], [8.257, 2.371, 23.222], [6.297, 0.791, 17.246], [6.449, 4.524, 20.006], [8.257, 3.629, 21.64], [6.512, 1.22, 23.65], [8.256, 7.622, 23.226], [10.005, 3.665, 23.597], [6.509, -0.215, 22.125], [2.982, 9.856, 20.012], [2.61, 3.901, 15.116], [9.805, 6.982, 16.54], [8.063, 8.857, 19.434], [2.295, 3.992, 17.82], [1.257, 2.373, 23.23], [4.987, 4.733, 17.534], [3.008, 5.035, 22.13], [10.002, 8.914, 23.598], [10.103, 3.252, 17.969], [1.228, 7.123, 18.746], [0.916, 3.381, 16.418], [3.975, 3.027, 16.414], [0.715, 5.574, 16.202], [0.402, 6.78, 11.819], [1.479, -0.171, 15.865], [4.91, 8.991, 13.216], [7.892, 1.952, 16.563], [2.95, 0.906, 18.547], [2.697, 6.073, 18.042], [9.981, 3.884, 12.933], [9.187, 9.34, 14.141], [9.764, 8.395, 12.154], [3.92, 7.637, 18.381], [7.746, 5.169, 17.667], [8.428, 6.97, 14.995], [6.524, 5.038, 15.351], [4.792, 1.45, 12.926], [7.99, -0.26, 17.93], [1.647, 9.817, 17.752], [9.183, 7.734, 18.207]]}, "run_times": ["melt and quench of 2 cells with the learned potential PET-MAD, 64 runs (164 atoms): 2,049 to 6,253 s each on 4 vCPUs (AMD EPYC, Intel Xeon).", "r²SCAN relaxation in VASP, 128 runs (164 atoms): 1,185 to 4,456 s each on 16 vCPUs (AMD EPYC, Intel Xeon).", "HSE06 single point in VASP, 4 runs (164 atoms): 1,251 to 1,996 s each on 16 vCPUs (AMD EPYC, Intel Xeon)."]}